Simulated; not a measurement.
{"formula": "CaTi2O4", "space_group": "Cmcm", "property": "core-level shift in X-ray photoemission", "of": {"line": "O 1s", "reference": "IrO₂, in space group 136"}, "method": {"name": "r²SCAN without a U or spin–orbit coupling, with a core electron lifted to the Fermi level on one atom in a supercell of 84 atoms, and the valence electrons relaxed (ΔSCF). Our own script subtracts the reference crystal's result", "program": "VASP 6.6.1", "known_error": "Our only tests on magnets were ten lines of Fe, Co, Ni, NiO, Co₃Sn₂S₂, CuBi₂O₄ and VN (to which r²SCAN gives moments), of which divalent Cu's lay 1.5 eV below the measured one, and the others from 0.7 below to 0.4 above, while in ionic oxides without moments most lines were about 1 eV too high."}, "notes": ["A positive shift is a higher binding energy than the reference's. The initial-state part is from the level's depth in the ground state, and the screening part is positive where the hole is screened less well than in the reference. Satellites, vibrations and surfaces are left out.", "The level's depth is from the crystal's own cell, and the screening part from two runs of the supercell with the same settings, with the hole and without. There the hole's atom is a species of its own, and the others may have softer PAW files.", "The reference was calculated at its measured structure.", "The remaining notes are on the crystal's structure and ground state.", "r²SCAN+U can choose the wrong magnetic order, or give one to a crystal that really has none.", "A U can give moments to a compound with one d electron that really has none, as it does the metal SrVO₃, and VO₂, whose ions really pair."], "caution": "Some of these results are doubtful; see the notes after them.", "values": {"binding_energy_shift_eV": null, "counted_from": "the Fermi level", "reference_counted_from": "the Fermi level"}, "structure": {"cell": {"a": 3.094, "b": 10.025, "c": 9.986}, "sites": [["Ca", "4c", 0, 0.1142, 0.25], ["Ti", "8f", 0, 0.368, 0.0678], ["O", "4a", 0, 0, 0], ["O", "4c", 0, 0.4408, 0.25], ["O", "8f", 0, 0.2722, 0.6072]], "relaxed_in": "r²SCAN+U (U = 1.4 eV on Ti)", "starting_structure": "a measured one from the Crystallography Open Database"}, "ground_state": {"method": "r²SCAN+U", "program": "our DFT code", "energy_above_hull_meV_per_atom": 0, "magnetic_order": "antiferromagnetic"}, "notes_on_the_results": {"notes": ["Without any hole, VASP's electrons ended with no gap, and so not in the crystal's own state. These numbers are that other state's, and aren't counted as this crystal's values.", "These are the figures that aren't counted. O1: 531.82 eV, which is 1.82 higher than in IrO₂: +1.06 from the level's depth in the ground state, and +0.77 from the screening of the hole. O2: 530.99 eV, which is 0.99 higher than in IrO₂: +0.20 from the level's depth in the ground state, and +0.79 from the screening of the hole. O3: 531.20 eV, which is 1.20 higher than in IrO₂: +0.43 from the level's depth in the ground state, and +0.78 from the screening of the hole.", "The spins were started in the crystal's antiferromagnetic order, but without its U. The reference, IrO₂, is calculated with no moments allowed, so any shift includes what the moments themselves do. With the hole, the moments of other atoms changed markedly, which they may have no time to do in photoemission, so the energy may be too low.", "Its ground state has a gap, but any that it has in VASP's r²SCAN is too narrow to be told from none on this mesh, so it is treated as a metal.", "The remaining notes are on the crystal's structure and ground state.", "Only estimates put some other structures of this formula higher, so one may still be lower. They rest on stored DFT results in our DFT code's r²SCAN+U+rVV10, shifted by a fit to the scale of our DFT code's r²SCAN+U. Only the shift depends on structures that a learned potential relaxed.", "The lowest calculated mixture of competing phases rests on the fitted energy of Ti, with which that metal's compounds are usually off by 0.1 eV for each of its atoms, and seldom by over 0.3. Alloys and other metal-rich compounds of Ti are left out in r²SCAN+U, and one of them might lower the mixture."]}, "run_times": {"this_property": ["VASP, r²SCAN ground state with its core levels, 2 runs: 61 s (6 atoms, 1,408 k-points) and 12 min (28 atoms, 120 k-points, spin-polarised) on 16 vCPUs (AMD EPYC).", "VASP, r²SCAN ΔSCF core-level binding energy from a ground state and a core-hole run, 4 runs: from 15 min (48 atoms, 75 k-points) to 3.7 h (84 atoms, 24 k-points, spin-polarised) on 16 vCPUs, summing to 8.4 h.", "Together these used 138 vCPU-hours.", "Its runs, timed or not, include those on its reference."]}}